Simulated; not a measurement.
{"series": "Reduction of M(III) with 1 × ethylenediaminetetraacetate, at a net charge of −1, to M(II), with no proton", "what_changes": "the element M", "about": "These values are gathered from the members' own records, and the series may have further members that aren't given here. A pair of members is compared in the methods that have both. The methods disagree on it if two put it in opposite orders, each by more than any stated margin, and it's otherwise too close to tell if one is within that margin. Signs are counted likewise. A percentage is null where the mean size is within the margin. Agreement between methods doesn't show that they're right.", "quantities": [{"quantity": "standard potential against the hydrogen electrode, in V, with 12 outer waters", "methods_and_checks": ["Single points in def2-TZVPD and SMD water, with any CCSD(T) in a local approximation (DLPNO) and near its basis limit, on B3LYP-D4's structures and vibrations of the lowest forms that a learned potential proposed, at 25 °C. Any CCSD(T) has ωB97M-V's outer waters. All methods share their arrangements, which scatter by about 6 kJ/mol a solute, so small differences between members may be chance. Against 76 potentials that were measured, or follow from measured constants, ωB97M-V's values with 12 outer waters were 0.20 V off on average (34% of their mean size), with a mean error of +0.12. The other methods' average misses were: PBE0-D3(BJ) 0.19, r²SCAN-D4 0.31, CCSD(T) 0.08 (on 12). Between like-charged cases that differ only in the ion or the ligand, the 104 changes were off by 35% of their measured mean size, and 96% of the 83 of 0.2 V or more had the right sign. Within one oxidation state, the 46 changes were off by 14% of their measured mean size, and 100% of the 35 of 0.2 V or more had the right sign. The check of ωB97M-V, whose marks were 0.3 V, 50% and 85%, was passed."], "members": [{"member": "Fe", "note": "[Fe(C₁₀H₁₂N₂O₈)(H₂O)]⁻ + e⁻ ⇌ [Fe(C₁₀H₁₂N₂O₈)]²⁻ + H₂O.", "ωB97M-V": 0.19, "PBE0-D3(BJ)": 0.19, "r²SCAN-D4": -0.46}, {"member": "Co", "note": "[Co(C₁₀H₁₂N₂O₈)]⁻ + H₂O + e⁻ ⇌ [Co(C₁₀H₁₂N₂O₈)(H₂O)]²⁻.", "ωB97M-V": 0.7, "PBE0-D3(BJ)": 0.74, "r²SCAN-D4": -0.13}, {"member": "Ru", "note": "[Ru(C₁₀H₁₂N₂O₈)(H₂O)]⁻ + e⁻ ⇌ [Ru(C₁₀H₁₂N₂O₈)(H₂O)]²⁻. Its record lists a doubt.", "ωB97M-V": 0.11, "PBE0-D3(BJ)": -0.05, "r²SCAN-D4": -0.27}], "agreement": {"margin": 0.05, "all methods": {"on_each_member's_sign": {"agree": 0, "disagree": 3}, "on_each_pair's_order": {"agree": 2, "disagree": 1}}, "PBE0-D3(BJ) against ωB97M-V": {"on_each_member's_sign": {"agree": 2, "disagree": 0, "too_close_to_tell": 1}, "on_each_pair's_order": {"agree": 3, "disagree": 0}, "mean_difference": -0.04, "mean_absolute_difference_as_percent_of_the_mean_size": 20.0, "mean_absolute_difference_in_changes_between_members_as_percent_of_their_mean_size": 33.9}, "r²SCAN-D4 against ωB97M-V": {"on_each_member's_sign": {"agree": 0, "disagree": 3}, "on_each_pair's_order": {"agree": 2, "disagree": 1}, "mean_difference": -0.62, "mean_absolute_difference_as_percent_of_the_mean_size": 186.0, "mean_absolute_difference_in_changes_between_members_as_percent_of_their_mean_size": 76.3}}}, {"quantity": "standard potential against the hydrogen electrode, in V, with no outer waters", "methods_and_checks": ["Single points in def2-TZVPD and SMD water, with any CCSD(T) in a local approximation (DLPNO) and near its basis limit, on B3LYP-D4's structures and vibrations of the lowest forms that a learned potential proposed, at 25 °C. Each species' form was chosen by ωB97M-V, allowing for outer waters, and so needn't be its lowest without them, or in another method. Against 76 potentials that were measured, or follow from measured constants, ωB97M-V's values with no outer waters were 0.47 V off on average (83% of their mean size), with a mean error of +0.43. The other methods' average misses were: PBE0-D3(BJ) 0.36, r²SCAN-D4 0.27, LC-ωPBE-D3(BJ) 0.44, CCSD(T) 0.29 (on 12). Between like-charged cases that differ only in the ion or the ligand, the 104 changes were off by 29% of their measured mean size, and 99% of the 83 of 0.2 V or more had the right sign. Within one oxidation state, the 46 changes were off by 18% of their measured mean size, and 100% of the 35 of 0.2 V or more had the right sign. The check of ωB97M-V, whose marks were 0.3 V, 50% and 85%, was missed."], "members": [{"member": "Fe", "note": "[Fe(C₁₀H₁₂N₂O₈)(H₂O)]⁻ + e⁻ ⇌ [Fe(C₁₀H₁₂N₂O₈)]²⁻ + H₂O.", "ωB97M-V": 0.33, "PBE0-D3(BJ)": 0.03, "r²SCAN-D4": -0.54, "LC-ωPBE-D3(BJ)": 0.36}, {"member": "Co", "note": "[Co(C₁₀H₁₂N₂O₈)]⁻ + H₂O + e⁻ ⇌ [Co(C₁₀H₁₂N₂O₈)(H₂O)]²⁻.", "ωB97M-V": 0.36, "PBE0-D3(BJ)": 0.24, "r²SCAN-D4": -0.63, "LC-ωPBE-D3(BJ)": -0.01}, {"member": "Ru", "note": "[Ru(C₁₀H₁₂N₂O₈)(H₂O)]⁻ + e⁻ ⇌ [Ru(C₁₀H₁₂N₂O₈)(H₂O)]²⁻. Its record lists a doubt.", "ωB97M-V": -0.1, "PBE0-D3(BJ)": -0.49, "r²SCAN-D4": -0.68, "LC-ωPBE-D3(BJ)": -0.45}], "agreement": {"margin": 0.05, "all methods": {"on_each_member's_sign": {"agree": 1, "disagree": 2}, "on_each_pair's_order": {"agree": 1, "disagree": 1, "too_close_to_tell": 1}}, "PBE0-D3(BJ) against ωB97M-V": {"on_each_member's_sign": {"agree": 2, "disagree": 0, "too_close_to_tell": 1}, "on_each_pair's_order": {"agree": 2, "disagree": 0, "too_close_to_tell": 1}, "mean_difference": -0.27, "mean_absolute_difference_as_percent_of_the_mean_size": 102.5, "mean_absolute_difference_in_changes_between_members_as_percent_of_their_mean_size": 58.7}, "r²SCAN-D4 against ωB97M-V": {"on_each_member's_sign": {"agree": 1, "disagree": 2}, "on_each_pair's_order": {"agree": 1, "disagree": 0, "too_close_to_tell": 2}, "mean_difference": -0.813, "mean_absolute_difference_as_percent_of_the_mean_size": 308.9, "mean_absolute_difference_in_changes_between_members_as_percent_of_their_mean_size": 89.1}, "LC-ωPBE-D3(BJ) against ωB97M-V": {"on_each_member's_sign": {"agree": 2, "disagree": 0, "too_close_to_tell": 1}, "on_each_pair's_order": {"agree": 2, "disagree": 0, "too_close_to_tell": 1}, "mean_difference": -0.23, "mean_absolute_difference_as_percent_of_the_mean_size": 94.9, "mean_absolute_difference_in_changes_between_members_as_percent_of_their_mean_size": 87.0}}}]}